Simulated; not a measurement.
{"formula": "CaTiO3", "space_group": "I4/mcm", "property": "band gap's change with temperature", "method": {"name": "the non-adiabatic theory of Allen, Heine and Cardona, with r²SCAN's electrons and harmonic phonons from displaced atoms in a supercell", "program": "VASP 6.6.1, with our DFT code for the Born charges and the electronic permittivity; phonopy 4.13.0 to test the phonons; and our own scripts for the force constants", "known_error": "In our tests on tetrahedral group IV, III–V and II–VI semiconductors, 12 slopes near 300 K were typically 12% off measurement, mostly too gentle, and 15 zero-point shifts 40% off (most against the values in Miglio et al., arXiv:2011.12765), mostly too large in size, but other crystals may err far more: in LiH the method missed nearly all of the gap's measured fall from 0 to 300 K."}, "notes": ["The remaining notes are on the crystal's structure and ground state.", "The gap in r²SCAN is typically 20 to 30% too narrow, by our tests."], "structure": {"cell": {"a": 5.362, "c": 7.778}, "sites": [["Ca", "4b", 0, 0.5, 0.25], ["Ti", "4c", 0, 0, 0], ["O", "4a", 0, 0, 0.25], ["O", "8h", 0.1914, 0.6914, 0]], "relaxed_in": "r²SCAN", "starting_structure": "a calculated one from the Materials Project"}, "values": {"slope_at_300_K_meV_per_K": null, "zero_point_shift_meV": null, "shift_at_300_K_meV": null}, "ground_state": {"method": "r²SCAN", "program": "our DFT code", "energy_above_hull_meV_per_atom": 18, "band_gap_eV": 2.74, "magnetic_order": "none"}, "notes_on_the_results": {"notes": ["No shift is given. In r²SCAN it has an imaginary phonon, of 12i meV, away from Γ, so there are no harmonic vibrations to average over. That phonon's wave vector is (0.5, 0.5, 0), in the reciprocal axes of the cell that is given. Anharmonicity, which is left out, may still hold a warm crystal in this structure.", "The remaining notes are on the crystal's structure and ground state.", "The crystal lies 18 meV per atom above another structure of this formula, a measured one (COD 1567488) in space group Pnma."]}, "run_times": {"this_property": ["Our DFT code, r²SCAN single point (10 atoms, 5×5×5 k-mesh): 5 s on 4 vCPUs (AMD EPYC).", "Our DFT code, r²SCAN DFPT permittivity and Born charges with their ground state (10 atoms, 5×5×5 k-mesh, further k-points of its own for the field's response): 13 s on 4 vCPUs (AMD EPYC).", "The learned potential PET-OMAD, relaxation, and quasi-harmonic phonons in supercells (10-atom unit cell): 52 s on 4 vCPUs (Intel Xeon).", "The learned potential PET-MAD, relaxation, and quasi-harmonic phonons in supercells (10-atom unit cell): 71 s on 4 vCPUs (Intel Xeon)."]}}